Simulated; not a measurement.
{"formula": "Tm2Mn2O7", "space_group": "Fd-3m", "property": "lattice thermal conductivity", "of": {"temperature_K": 300}, "method": {"name": "the phonons' Boltzmann equation with three-phonon, four-phonon and isotope scattering but none by spins, and wave-like tunnelling between branches, on forces from r²SCAN+U", "program": "Our DFT code, phono3py 4.13 and FourPhonon 1.3, with our own scripts for the force constants", "known_error": "In our test of r²SCAN near 300 K on 44 crystals that are bonded in three dimensions, it lay typically 13% above single crystals' measured values and 50% above polycrystals', and one in ten was off by a factor of 2. None of those was a metal or a magnet, or held hydrogen."}, "notes": ["The crystal is taken as perfectly ordered, and any mixing of its elements on one kind of site, as in a solid solution, would usually lower the conductivity, and greatly if their masses differ widely.", "The conductivity is a mean over directions, for the perfect lattice as it is at 0 K, whether or not that survives to this temperature.", "The force constants were fitted to the forces in 32 randomly displaced supercells, with Born charges found by perturbation theory in our DFT code with PBEsol+U, on the crystal as relaxed in that, with a U of 3.9 eV on Mn.", "The forces are those of the ferromagnetic state that was calculated, at 0 K. Heat that the spins carry is left out, and so is their scattering of phonons. That scattering would lower the lattice's part, above all where the spins are disordered. In our test at 300 K, MnF₂, MnO and MnTe, and NiO and Fe₂O₃ with a U, came out at 0.7 to 1.4 times their measured conductivities, but Cr₂O₃ at 3.4 times.", "The strongest bonds set the cubic forces' share, which says little of a loosely held atom.", "The carriers' medians are weighted by the heat that each mode carries, and that of the free path needn't be the product of the other two. These medians follow whichever modes still carry the heat, so more scattering can raise them.", "Branches are counted from the lowest at each wavevector.", "The phonons' mesh has 343 wavevectors, and a listed mode's share of the heat is that of all its equivalent wavevectors together. The modes nearest Γ also stand for the longer waves that the mesh misses, so their shares, and those of the lowest frequencies, depend on the mesh. The four-phonon rates are sampled at random, so the lifetime and share of a mode that is scattered mostly that way can be far off.", "Tunnelling between branches is in the conductivity, and is left out of the shares of the heat and of the medians.", "The 4f levels of Tm, which scatter phonons and hold heat in a real crystal, are left out.", "The heat capacity and the diffusivity too are the vibrations' alone.", "Wavevectors q are in the reciprocal axes of the conventional cell.", "Our tests of these vibrations against measurement had no crystal with a partly filled 4f shell in the core.", "The remaining notes are on the crystal's structure and ground state.", "Tm is calculated as trivalent, with its 4f electrons held in the core, so their moment and levels are left out. Its PAW file is pslibrary's, regenerated with an added f projector that was set by agreement with VASP.", "Tm's empty 4f level may really lie below the conduction band, and narrow the gap.", "In our tests on oxides, the gap in r²SCAN with a U missed measured ones by 0.5 eV on average, and was about as often too wide as too narrow.", "r²SCAN+U can choose the wrong magnetic order, or give one to a crystal that really has none."], "structure": {"origin_choice": 2, "cell": {"a": 9.812}, "sites": [["Tm", "16c", 0, 0, 0], ["Mn", "16d", 0.5, 0.5, 0.5], ["O", "8a", 0.125, 0.125, 0.125], ["O", "48f", 0.4194, 0.125, 0.125]], "relaxed_in": "r²SCAN+U (U = 1.7 eV on Mn)", "starting_structure": "a calculated one from the Materials Project"}, "values": {"conductivity_W_per_m_K": 4.2, "isotopically_pure_conductivity_W_per_m_K": 4.2, "conductivity_in_100_nm_grains_W_per_m_K": 3.0, "frequency_below_which_heat_is_carried_in_100_nm_grains_cm-1": {"50%": 86, "90%": 361}, "percent_of_heat_by_the_lowest_three_branches_in_100_nm_grains": 31, "lattice_thermal_diffusivity_mm2_per_s": 1.5, "isochoric_heat_capacity_MJ_per_m3_K": 2.87, "heat_carriers": {"median_free_path_nm": 42, "median_speed_km_per_s": 3.5, "median_lifetime_ps": 9.8, "percent_of_heat_capacity_that_carries_half_the_heat": 0.35}, "frequency_below_which_heat_is_carried_cm-1": {"50%": 64, "90%": 289}, "percent_of_heat_by_frequency_cm-1": {"0 to 50": 32, "50 to 100": 41, "100 to 150": 4, "150 to 200": 6, "200 to 250": 5, "250 to 300": 3, "300 to 350": 2, "350 to 400": 2, "400 to 450": 1, "over 450": 4}, "percent_of_heat_by_branch": {"1": 19, "2": 20, "3": 3, "4": 8, "5": 2, "6": 21, "7 to 66": 27}, "modes_that_carry_the_most_heat": [{"branch": 2, "at": "q = (1/7, 1/7, 1/7)", "equivalent_wavevectors": 8, "frequency_cm-1": 33, "speed_km_per_s": 3.6, "lifetime_ps": 44, "percent_of_heat": 11.2}, {"branch": 1, "at": "q = (1/7, 1/7, 1/7)", "equivalent_wavevectors": 8, "frequency_cm-1": 33, "speed_km_per_s": 3.6, "lifetime_ps": 44, "percent_of_heat": 11.2}, {"branch": 6, "at": "q = (2/7, 0, 0)", "equivalent_wavevectors": 6, "frequency_cm-1": 64, "speed_km_per_s": 5.9, "lifetime_ps": 22, "percent_of_heat": 10.5}, {"branch": 4, "at": "q = (1/7, 1/7, 1/7)", "equivalent_wavevectors": 8, "frequency_cm-1": 57, "speed_km_per_s": 6.3, "lifetime_ps": 7.5, "percent_of_heat": 6.0}, {"branch": 6, "at": "q = (2/7, 2/7, 0)", "equivalent_wavevectors": 12, "frequency_cm-1": 87, "speed_km_per_s": 4.9, "lifetime_ps": 10, "percent_of_heat": 5.7}, {"branch": 1, "at": "q = (2/7, 2/7, 0)", "equivalent_wavevectors": 12, "frequency_cm-1": 50, "speed_km_per_s": 2.8, "lifetime_ps": 27, "percent_of_heat": 5.0}, {"branch": 6, "at": "q = (3/7, 1/7, 1/7)", "equivalent_wavevectors": 24, "frequency_cm-1": 97, "speed_km_per_s": 4.0, "lifetime_ps": 5.3, "percent_of_heat": 3.5}, {"branch": 2, "at": "q = (3/7, 1/7, 1/7)", "equivalent_wavevectors": 24, "frequency_cm-1": 57, "speed_km_per_s": 2.5, "lifetime_ps": 10, "percent_of_heat": 2.8}], "heat_capacity_weighted_anharmonic_linewidth_percent_of_frequency": 2.6, "cubic_forces_at_classical_thermal_displacements_percent_of_harmonic": 13, "four_phonon_percent_of_heat_carrying_phonons_scattering": 21, "tunnelling_percent_of_conductivity": 13}, "ground_state": {"method": "r²SCAN+U", "program": "our DFT code", "energy_above_hull_meV_per_atom": 0, "magnetic_order_without_4f_moments": "ferromagnetic"}, "notes_on_the_results": {"notes": ["The conductivity would be 39% higher without four-phonon scattering, and unchanged in the relaxation-time approximation.", "Our own correction for the longest sound waves, which phono3py's mesh samples poorly, gives 17% of the conductivity.", "The grains' walls are taken to scatter every phonon. The conductivity in grains includes 0.56 W/(m K) of tunnelling, which was calculated again with the walls' scattering added to the modes' widths.", "Tunnelling isn't calculated again for the mean values without four-phonon scattering and with one isotope of each element, but is held at 0.56 W/(m K).", "By the fitted force constants, the lowest optical mode at Γ is 54 cm⁻¹, with 100% of its kinetic energy on Tm; and the lowest mode of the waves that double the cell, at L, is 55 cm⁻¹, moving the atoms mostly across the wavevector, with 100% of its kinetic energy on Tm. A mode can be low because its atoms are heavy, so these shares needn't show which atom is held most loosely.", "A separate calculation of its harmonic spectrum, by frozen waves, found no imaginary mode at its own wavevectors."]}, "run_times": {"this_property": ["Drawing of randomly displaced supercells: 1 s on 4 vCPUs (AMD EPYC).", "Our DFT code, r²SCAN+U single point, 36 runs (spin-polarised): from 23 s (66 atoms, 9 k-points) to 1.9 min (110 atoms, 16 k-points) on 16 vCPUs, summing to 35 min.", "Our DFT code, PBEsol+U single point, 2 runs (22 atoms, spin-polarised): 19 s (4×4×4 k-mesh) and 26 s (6×6×6 k-mesh) on 4 vCPUs (AMD EPYC).", "Our DFT code, PBEsol+U relaxation (22 atoms, 4×4×4 k-mesh, spin-polarised, 5 steps): 41 s on 4 vCPUs (AMD EPYC).", "Our DFT code, PBEsol+U single point with band energies (22 atoms, 6×6×6 k-mesh, bands at 20 k-points, spin-polarised): 14 s on 16 vCPUs (AMD EPYC).", "Our DFT code, PBEsol+U single point with band energies (22 atoms, 6×6×6 k-mesh, bands at 5 k-points, spin-polarised): 28 s on 4 vCPUs (AMD EPYC).", "Our DFT code, PBEsol+U DFPT permittivity and Born charges with their ground state (22 atoms, 5×5×5 k-mesh, 6×6×6 k-mesh for the field's response in a reduced basis, spin-polarised): 3.0 min on 16 vCPUs (AMD EPYC).", "phono3py and FourPhonon, phonon Boltzmann transport with three-phonon scattering and randomly sampled four-phonon processes, after a fit of force constants to given forces (22 atoms, 343 three-phonon q-points): 76 s on 16 vCPUs (AMD EPYC).", "Together these used 11 vCPU-hours."]}}